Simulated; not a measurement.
{"formula": "CsCuAsO4", "space_group": "C2/m", "property": "electric field gradients and quadrupole couplings", "method": {"name": "r²SCAN+U (U = 3 eV on Cu)", "program": "dft", "known_error": "In our tests on 74 crystals, none a known magnet or with a U, 83 quadrupole couplings lay typically 10% from the measured ones, but small ones can be far off, and in four salts with nearly degenerate d orbitals Fe's Mössbauer splittings were mostly 1.6 to 3 times too large."}, "notes": ["The gradients are for atoms at rest. Vzz is the tensor's principal value of largest size. A coupling is the size of eQVzz/h, for the isotope's tabulated quadrupole moment Q (Stone, IAEA, INDC(NDS)-0833, 2021). A site's number counts its element's sites in the structure's order.", "The gradients are those of the magnetic state, whose order, uneven filling of the orbitals or slight distortion can give a site a gradient or an asymmetry that the structure's symmetry forbids. Where it makes a site's atoms differ, the largest is given. An NQR line leaves out the hyperfine field of that order, which would split it.", "The remaining notes are on the crystal's structure and ground state.", "In our tests on ten oxides and oxychlorides of divalent Cu, the gap in r²SCAN with a U missed measured ones by 0.4 eV on average, and was from 1.0 too narrow to 0.4 too wide.", "r²SCAN+U can choose the wrong magnetic order, or give one to a crystal that really has none."], "caution": "The crystal's structure or ground state is in some doubt; see the notes after the results.", "values": {"sites": {"Cs": {"Vzz_1e21_V_per_m2": -3.63, "asymmetry": 0.04, "isotope": "133Cs", "quadrupole_coupling_size_MHz": 0.301, "highest_NQR_line_MHz": 0.064}, "Cu": {"Vzz_1e21_V_per_m2": -8.58, "asymmetry": 0.38, "Vzz_axis": "at 90° to its shortest bond (to O)", "isotope": "63Cu", "quadrupole_coupling_size_MHz": 45.7, "highest_NQR_line_MHz": 23.4}, "As": {"Vzz_1e21_V_per_m2": -8.06, "asymmetry": 0.62, "isotope": "75As", "quadrupole_coupling_size_MHz": 60.6, "highest_NQR_line_MHz": 32.2}, "O1": {"Vzz_1e21_V_per_m2": 13.5, "asymmetry": 0.0, "isotope": "17O", "quadrupole_coupling_size_MHz": 8.36, "highest_NQR_line_MHz": 2.51}, "O2": {"Vzz_1e21_V_per_m2": -12.5, "asymmetry": 0.74, "isotope": "17O", "quadrupole_coupling_size_MHz": 7.71, "highest_NQR_line_MHz": 2.13}, "O3": {"Vzz_1e21_V_per_m2": 12.1, "asymmetry": 0.26, "isotope": "17O", "quadrupole_coupling_size_MHz": 7.5, "highest_NQR_line_MHz": 2.22}}}, "structure": {"cell": {"a": 6.961, "b": 7.192, "c": 10.387, "beta": 106.29}, "sites": [["Cs", "4i", 0.1731, 0, 0.3508], ["Cu", "4e", 0.25, 0.25, 0], ["As", "4i", 0.4101, 0, 0.8077], ["O", "4i", 0.2679, 0, 0.6508], ["O", "4i", 0.2759, 0, 0.9261], ["O", "8j", 0.0524, 0.3038, 0.8362]], "relaxed_in": "r²SCAN+U (U = 3 eV on Cu)", "starting_structure": "a guess, made by putting other elements into another crystal's structure, and relaxing or resizing it with learned potentials"}, "ground_state": {"method": "r²SCAN+U", "program": "dft", "energy_above_hull_meV_per_atom": 0, "magnetic_order": "antiferromagnetic"}, "notes_on_the_results": {"notes": ["By Löwdin's projections, Cu's d orbitals hold 9.27 electrons, and dxy + dx²−y² − (dxz + dyz)/2 − dz² is −0.63, with z along the axis of Vzz. These counts move charge from anions to cations, so they compare only between sites with like neighbours, and to about 0.03 electron. A positive imbalance makes Vzz more positive, but uneven p orbitals, which aren't counted, often outweigh it.", "The remaining notes are on the crystal's structure and ground state.", "The crystal's relaxation began in space group C2/c with 28 atoms in the primitive cell, and ended within 0.03 Å of the higher symmetry of space group C2/m.", "The electrons with a U may settle in several states, and this is the lowest that a search found in this cell."]}, "run_times": {"this_property": ["r²SCAN+U single point with electric field gradients (28 atoms, 100 k-points, spin-polarised): 60 s on 16 vCPUs (AMD EPYC).", "r²SCAN+U single point (28 atoms, 100 k-points, spin-polarised): 3.2 min on 16 vCPUs (Intel Xeon).", "Together these used 68 vCPU-minutes."]}}